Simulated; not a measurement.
{"formula": "ScNbB4", "space_group": "Immm", "property": "dilute substitutional solute", "of": {"solute": "Pd"}, "method": {"name": "r²SCAN supercell, relaxed in a fixed cell and corrected for its strain", "program": "dft", "known_error": "In pure non-magnetic metals, plain r²SCAN missed 22 measured heats of solution by 0.13 eV on average and up to 0.5, 32 changes of volume by 0.6 Å³ and up to 3.8, with transition metals' the worst, and 18 bindings with a vacancy by 0.07 eV and up to 0.2, and all three heats at saturation were 0.3 to 0.7 eV too high; no compound was checked."}, "notes": ["One atom of Pd took the place of one of Nb or Sc or B in a supercell of 96 atoms that repeats every 10.7 Å, and the atoms were relaxed in the fixed cell. Each of three unlike sites was calculated."], "structure": {"cell": {"a": 3.1, "b": 5.367, "c": 6.822}, "sites": [["Sc", "2a", 0, 0, 0], ["Nb", "2c", 0.5, 0.5, 0], ["B", "8l", 0, 0.3347, 0.2512]], "relaxed_in": "r²SCAN", "starting_structure": "a calculated one, made by putting other elements into a structure from the Materials Project or the Crystallography Open Database and relaxing it with the learned potential PET-OMat"}, "values": {"replaces": "Nb", "heat_of_solution_from_its_element_eV": 1.54, "chemical_potential_of_the_replaced_atom_for_that_heat_from_its_element_eV": -2.84, "heat_of_solution_at_saturation_eV": 1.94, "change_of_volume_Å3_per_solute_atom": 1.6}, "ground_state": {"method": "r²SCAN", "program": "dft", "energy_above_hull_meV_per_atom": 16, "magnetic_order": "none"}, "notes_on_the_results": {"notes": ["Its heat of solution on Nb is 1.54 eV, counted from fcc Pd (space group Fm-3m, ferromagnetic in r²SCAN, unlike the real metal; the moments lower that metal by about 10 meV per Pd atom). That is for the growth of the host that favours the solute most, with a chemical potential, counted from the element at 0 K, of −2.84 eV for Nb, in equilibrium with solid Sc₂NbB₆ from Alexandria and solid ScB₁₂ from the Materials Project. The heat would be 1.88 eV on Sc and 3.28 eV on B, in the growth that favours each. So those differences needn't be site preferences. The Pd prefers the site of Nb to that of Sc by 0.76 eV where the host is grown poorest in Nb, the site of Sc to that of Nb by 0.06 eV where it is poorest in Sc, and the site of B to that of Nb by 0.55 eV where it is poorest in B. At saturation the heat on Nb is 1.94 eV, with chemical potentials, counted from the elements at 0 K, of −0.42 eV for Pd and −2.85 eV for Nb, in equilibrium with elemental B, solid Sc₂NbB₆ from Alexandria and solid Pd₂B from the Materials Project. That heat depends on how stable solid Sc₂NbB₆ really is, for which only a predicted structure was used. The higher the heat at saturation, the less dissolves.", "With the Pd on Nb, relaxing moves the nearest atoms: 12 B by 0.04 Å outwards on average. The Pd stays on the site, and as nearest neighbours has 12 B at 2.51 Å. By the cell's stress and the host's bulk modulus, each atom of Pd would swell the crystal by 1.6 Å³, or 17% of a mean atom's volume. The Pd has next to no moment.", "On Sc the Pd would change the volume by −0.4 Å³, and has 12 B at 2.49 Å. On B it would change the volume by +15.8 Å³, and has 3 B at 2.01 Å.", "No site between the atoms was calculated. Each cell was relaxed again after the Pd had been pushed 0.3 Å off its place, so that no symmetry could hold it. That gained no more than 0.02 eV. A lower form may still have been missed. Zero-point motion and the entropy of vibrations are left out.", "The remaining notes are on the crystal's structure and ground state.", "The crystal lies 16 meV per atom above another structure of this formula, one from our own calculations in space group P6/mmm."]}, "run_times": {"this_property": ["Choice of a supercell: 2 s on 16 vCPUs (AMD EPYC).", "r²SCAN single point, 9 runs: from 21 s (6 atoms, 3,072 k-points) to 5.0 min (96 atoms, 192 k-points) on 16 vCPUs, summing to 13 min.", "r²SCAN relaxation in a fixed cell, 9 runs (96 atoms, 3×3×3 k-mesh): from 17 s (4 steps) to 3.0 min (6 steps) on 16 vCPUs, summing to 11 min.", "Together these used 6.6 vCPU-hours.", "Its runs, timed or not, include those on the perfect crystal, but not any shared ones behind its elements' energies and its competing phases."]}}